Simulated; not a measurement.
{"formula": "(C8H14N2)Br2", "space_group": "P-1", "property": "lattice thermal conductivity", "of": {"temperature_K": 300}, "method": {"name": "the phonons' Boltzmann equation with three-phonon, four-phonon and isotope scattering, and wave-like tunnelling between branches, on forces from r²SCAN+rVV10", "program": "The DFT code, phono3py 4.13 and FourPhonon 1.3, with our own scripts for the force constants", "known_error": "In our tests near 300 K, some in PBEsol, crystals that were too anharmonic for this method or had imaginary modes came out at 0.3 to 4 times the measured value."}, "notes": ["Wavevectors q are in the reciprocal axes of the conventional cell.", "The remaining notes are on the crystal's structure and ground state.", "In a crystal of molecules, the gap in r²SCAN+rVV10 was typically 35 to 45% narrower than by G₀W₀ in our tests."], "caution": "Some of these results are doubtful; see the notes after them.", "structure": {"cell": {"a": 4.304, "b": 5.945, "c": 10.347, "alpha": 101.61, "beta": 100.13, "gamma": 96.54}, "sites": [["C", "2i", 0.039, 0.2371, 0.0553], ["C", "2i", 0.1193, 0.9189, 0.8848], ["C", "2i", 0.1573, 0.1566, 0.9409], ["C", "2i", 0.2499, 0.8344, 0.7617], ["H", "2i", 0.0863, 0.0274, 0.3635], ["H", "2i", 0.0733, 0.4218, 0.1003], ["H", "2i", 0.1195, 0.791, 0.5518], ["H", "2i", 0.1688, 0.3175, 0.3798], ["H", "2i", 0.2824, 0.278, 0.8946], ["H", "2i", 0.3117, 0.6603, 0.7563], ["H", "2i", 0.4585, 0.9547, 0.7593], ["N", "2i", -0.0121, 0.1788, 0.3651], ["Br", "2i", 0.3658, 0.7027, 0.3707]], "relaxed_in": "r²SCAN+rVV10", "starting_structure": "a measured one from the Crystallography Open Database"}, "values": {"conductivity_W_per_m_K": null}, "ground_state": {"method": "r²SCAN+rVV10", "program": "dft", "energy_above_hull_meV_per_atom": 109, "magnetic_order": "none"}, "notes_on_the_results": {"notes": ["The conductivity isn't settled, since the calculation gives its phonons a mean width of 21.4% of their frequencies, counting none as over 100%, which is too wide for the method, whose limit is 8%. That width may be the method's error, since the crystal has stiff bonds, with phonons up to 3225 cm⁻¹, and where such bonds swing, as in a molecular ion, this method can overstate four-phonon scattering. Without four-phonon scattering, whose calculated rates are unsure once they are so high, the mean width would be 3.2%. The fitted force constants give no imaginary phonon.", "Much of the heat would pass by tunnelling between modes, which this method overestimates in a crystal of weakly bound layers, chains or molecules. The solution itself came to 1.52 W/(m K), as a mean over directions. That and the figures below may be far off, and count as no values. In our tests, crystals that were too anharmonic mostly came out at 0.4 to 0.9 times their measured conductivities, but CuI at 4 times. The force constants were fitted to the forces in 142 randomly displaced supercells, with Born charges found by perturbation theory with r²SCAN.", "By direction, the solution came to 1.46 W/(m K) along a, 1.95 along b and 1.29 along c, and its principal values are 0.74, 1.59 and 2.24. The lowest lies 37° from the normal to a and b. The lowest isn't settled, since much of it is tunnelling between modes, which this method overestimates across weakly bound layers or chains. The middle principal value, 1.59, may be too high, since 72% of it is tunnelling between modes, which this method overestimates across weakly bound chains or molecules.", "The heat capacity is 1.49 MJ/(m³ K). In displacements as large as classical thermal motion's, the cubic forces are 12% of the harmonic ones. The strongest bonds set that figure, which says little of a loosely held atom. Over all the modes, most of which carry little heat, the phonons' widths are on average 21.4% of their frequencies, and would be 3.2% without four-phonon scattering. Four-phonon collisions make 44% of the scattering of those that carry the heat.", "Half of the heat is carried by phonons below 31 cm⁻¹, and nine tenths below 88, in a spectrum that reaches 3225 and whose widest gap runs from 1656 to 3056. Half is carried by free paths of over 7.0 nm, in modes that hold 0.81% of the heat capacity. Half is carried by phonons that are faster than 1.8 km/s, and half by those that live longer than 3.2 ps. These medians follow whichever modes still carry the heat, so more scattering can raise them.", "By frequency, in steps of 20 cm⁻¹ from zero, the shares of the heat are 17, 46, 15, 10, 6 and 2%, with 5% above 120. By branch, counted from the lowest at each wavevector, the first 6 carry 27, 35, 15, 2, 4 and 5%, and the other 72 together 12%.", "These are the 8 modes with the largest shares of the heat on this mesh of 189 wavevectors, each with its number of equivalent wavevectors, its frequency, speed and lifetime, and their joint share: branch 2 at q = (1/9, 0, 0), ×2, 17 cm⁻¹, 2.3 km/s, 11 ps, 5.6%; branch 2 at q = (0, 0, 1/3), ×2, 25 cm⁻¹, 2.1 km/s, 8.6 ps, 4.6%; branch 2 at q = (1/9, −1/7, 0), ×2, 27 cm⁻¹, 2.5 km/s, 8.8 ps, 4.5%; branch 2 at q = (0, 1/7, 0), ×2, 19 cm⁻¹, 2.2 km/s, 11 ps, 4.4%; branch 3 at q = (1/9, −1/7, 0), ×2, 37 cm⁻¹, 2.8 km/s, 5.6 ps, 3.6%; branch 1 at q = (1/9, 0, −1/3), ×2, 22 cm⁻¹, 2.0 km/s, 7.1 ps, 3.0%; branch 1 at q = (1/9, 0, 0), ×2, 13 cm⁻¹, 2.0 km/s, 8.1 ps, 3.0%; branch 3 at q = (1/9, 0, 0), ×2, 28 cm⁻¹, 3.1 km/s, 3.2 ps, 2.8%. The modes nearest Γ also stand for the longer waves that the mesh misses, so their shares, and those of the lowest frequencies, depend on the mesh. The four-phonon rates are sampled at random, so the lifetime and share of a mode that is scattered mostly that way can be far off.", "It would be 32% higher without four-phonon scattering, the same with one isotope of each element, and the same by relaxation times, which treat every collision as resisting the flow. Tunnelling between modes gives 79% of it, or 1.2 W/(m K), which is left out of the shares of the heat above. Our own correction for the longest sound waves, which phono3py's mesh samples poorly, gives 4% of the conductivity. In grains of 100 nm, whose walls scatter every phonon, it is 1.49 W/(m K), or 98% as much. That includes 1.2 W/(m K) of tunnelling, which was calculated again with the walls' scattering added to the modes' widths. Of the heat in those grains, tunnelling aside, half is carried below 35 cm⁻¹ and nine tenths below 91, and the lowest three branches carry 74%. Tunnelling isn't calculated again for the mean values without four-phonon scattering and with one isotope of each element, but is held at 1.2 W/(m K).", "By the fitted force constants, the lowest optical mode at Γ is 63 cm⁻¹, with 88% of its kinetic energy on Br; and the lowest mode of the waves that double the cell, at q = (0, 0, 1/2), is 25 cm⁻¹, with 70% of its kinetic energy on Br, 13% on C and 12% on N. Under 40 cm⁻¹ the fit can be off by tens of cm⁻¹, and can hide a weak instability. A mode can be low because its atoms are heavy, so these shares needn't show which atom is held most loosely.", "At 300 K its phonons are strongly damped. Heat then also shifts their frequencies, which is left out, and can change the value by a third or more. The widths and the four-phonon share may be too high, and the conductivity too low, since the crystal has stiff bonds, with phonons up to 3225 cm⁻¹, and where such bonds swing, as in a molecular ion, this method can overstate four-phonon scattering. Hydrogen's zero-point motion is large, and its effect on the force constants is left out. In our test, r²SCAN gave LiH 1.5 times its measured conductivity, and NaH 3 times a pressed pellet's.", "In its harmonic spectrum, by frozen waves, a mode at Γ or on the zone's boundary is too soft, beside the calculation's noise, to be sure of its frequency or that it's real.", "The remaining notes are on the crystal's structure and ground state.", "Its volume ends 5% smaller than in the measured structure from which it began. The calculation leaves out thermal and zero-point expansion."]}, "run_times": {"this_property": ["Drawing of randomly displaced supercells: 6 s on 4 vCPUs (AMD EPYC).", "r²SCAN+rVV10 single point, 146 runs: from 5 s (130 atoms, 2 k-points) to 21 s (130 atoms, 4 k-points) on 16 vCPUs (Intel Xeon), summing to 26 min.", "r²SCAN DFPT permittivity and Born charges with their ground state (26 atoms, 40 k-points, further k-points of its own for the field's response): 20 s on 16 vCPUs (Intel Xeon).", "phono3py and FourPhonon, phonon Boltzmann transport with three-phonon scattering and randomly sampled four-phonon processes, after a fit of force constants to given forces (26 atoms, 189 three-phonon q-points): 20 min on 16 vCPUs (AMD EPYC).", "Together these used 12 vCPU-hours."]}}